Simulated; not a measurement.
{"step": "Rh(C2H4)2(acac)* → Rh(C2H4)(acac)* + C2H4*", "covered_by": "CH3*, 10 in the cell, or 6.4 a nm²", "abbreviations": {"acac": "acetylacetonate, C5H7O2"}, "face": "Rh(111)", "about": "Part of a network of reactions for the thermal atomic layer deposition of Rh on itself. The slab was cut from the crystal at rev-vdW-DF2's lattice (a = 3.811 Å), and is 6.6 Å thick, with its lowest 50% of atoms held. In rev-vdW-DF2's tests of this slab with Cl, CO and an adatom, a finer k-mesh than the energies' moved an energy of adsorption by up to 0.01 eV (0.6%), a wider cell (where the site was the same) by 0.04 eV (2.1%), and more held layers by 0.06 eV (3.0%), where the percentages are of those energies' mean size. The clean slab has no moment in rev-vdW-DF2, but r²SCAN+rVV10 has a magnetic state that is 3 meV an atom lower, which isn't used.", "method": "Plane-wave PAW DFT in our DFT code. rev-vdW-DF2 made the structures and vibrations, from starts that learned potentials proposed, and r²SCAN+rVV10, optB88-vdW and RPBE are single points on those structures. optB88-vdW is close kin to rev-vdW-DF2, so their agreement shows little. RPBE has no dispersion, so it binds large fragments too weakly, to the slab and to each other. A star marks what is adsorbed. Energies are electronic, with no zero-point energy unless they say so. PET-MAD ran with D3 dispersion. The slab is Rh100, with its lowest 50 atoms held, in a cell of 1.57 nm² by 27.5 Å, with a dipole correction. Its k-mesh is 2×2 shifted for structures and 3×3 for energies, which are extrapolated from a Gaussian smearing of 0.2 eV. Each energy had a search for lower electronic states. rev-vdW-DF2's also tested for a magnet, and the other methods have spin only where it found one. In a bond or a structure the slab's atoms are marked (s) and the layer's (l), and z is from the slab's highest atom under the layer alone. Atoms count as bonded within 1.22 times the sum of their covalent radii plus 0.1 Å, and hollows of different stacking aren't told apart. Wavenumbers are with the slab held still, so by the reduced mass the stretch of a bond to one of its atoms is too low, by up to about half where that atom is much the lighter. The layer is held still too, so the stretch of a heavy atom's bond to one of its light atoms can be several times too low. The layer's copies are spectators, and whatever the equation names is added to them. Every structure has that same count, which stay whole on the slab but are arranged anew, and its energy is taken against the layer alone, as its own search arranged it, which needn't be the lowest way. What is added can squeeze the spectators into the rest of a small cell, which can cost more than on a wide face at this coverage. Only a metal atom that is added, bare or in a complex, may bond to spectators, and not if one of its ligands is their like. Any other bond to one counts as another species, and so as another step. Whether such a layer would form, or last at a process's temperature, isn't tested here. Each reactant and product is at its lowest found, in a cell of its own with the whole layer. But Rh(C2H4)2(acac)* was sought by landing the free molecule, so a lower form may lie behind a barrier. A path may pass through such a form, and the values still count from the given one.", "the_layer_alone_in_rev-vdW-DF2": {"copies_by_their_bonds": {"C to 1 Rh": 5, "C to 3 Rh": 5}}, "search": "The learned potential PET-MAD began 32 scans, tried tops in 144 further arrangements of the spectators, and refined the lowest. DFT tried 1 of its lowest paths, and a lower one may exist. Moves between sites, of the spectators too, are taken to be faster than the step.", "known_errors": ["Against 15 barriers of small molecules on Ru, Rh, Ir and NiAl, derived from measurements (three are those of functionals that match molecular beams, one of them RPBE), the mean absolute error was 0.41 eV (46% of the mean size) in rev-vdW-DF2, 0.50 (55%) in r²SCAN+rVV10, 0.35 (39%) in optB88-vdW and 0.16 (18%) in RPBE. On average rev-vdW-DF2 put the 7 from the gas 0.56 eV (77%) too low, the 5 splittings on the surface 0.29 eV (31%) too low and the 3 recombinations 0.28 eV (22%) too high. In rev-vdW-DF2, 29 differences between them of over 0.2 eV (0.87 on average) were 58% off, and 86% had the right sign. So rev-vdW-DF2 missed our pass mark (0.2 eV and 25%, with differences under 50% off and 85% right in sign). RPBE met it. Trends between faces are barely tested. No measured case had a halogen, a precursor or a large ligand, or was on Mo or a silicide.", "In all 26 whole reactions that were checked against tabulated enthalpies (of metal halides, carbonyls and RuO₄), all four methods put the way from the gaseous precursor to the film too far uphill, by a mean 1.6 to 1.9 eV a molecule (47% to 57% of the mean size). Their spread doesn't show this error, and how it's shared among the steps is unknown.", "That check is of clean faces. Among spectators only two values were checked, water's binding among O on Ru and CO's barrier to burning among O on Rh (with 0.44 of a layer, against the measured 0.5), and the mean absolute error was 0.18 eV (20% of the mean size) in rev-vdW-DF2, 0.33 (37%) in r²SCAN+rVV10, 0.18 (21%) in optB88-vdW and 0.27 (30%) in RPBE. These are too few for a pass.", "A lower arrangement may exist. A fragment that is no step's reactant has seldom had such a start.", "Of 161 random states and tops on covered faces, a search twice as long from another seed found one lower by over 0.1 eV for 29 (18%), by 1.12 eV at most, and only a higher one for 25. It found one for 1 of the 2 that had none.", "In 14 random cases with no spin in the narrower cells, VASP's r²SCAN+rVV10 gave the saddles' heights over their two ends within 0.008 eV of this program's on average (1.0% of their mean size), and 0.04 eV at worst."], "outcome": "The top is a saddle that was converged on DFT's forces, with a negative curvature along its mode. DFT relaxations from its two sides gave the structures before and after it. Those could stop at 0.05 eV/Å, so either may be a shelf and no true minimum. It's the highest point of a path of several stages, not all of which DFT followed. The reactants are still whole on both sides of this saddle, so it only changes how they're bound. A further search went on from there towards the products, and its top lies 0.38 eV lower in rev-vdW-DF2.", "top_above_the_reactants_eV": {"covered": {"rev-vdW-DF2": 1.34, "r²SCAN+rVV10": 1.13, "optB88-vdW": 1.39, "RPBE": 3.26, "range": "2.13 eV, 120% of their mean size (0.26 eV without RPBE)"}, "clean": {"rev-vdW-DF2": 0.38, "r²SCAN+rVV10": 0.44, "optB88-vdW": 0.43, "RPBE": 0.51}}, "top_above_the_free_molecule_eV": {"covered": {"rev-vdW-DF2": 0.44, "r²SCAN+rVV10": 0.1, "optB88-vdW": 0.09, "RPBE": 3.73, "range": "3.64 eV, 334% of their mean size (0.35 eV without RPBE)", "signs": "agree"}, "clean": {"rev-vdW-DF2": -2.08, "r²SCAN+rVV10": -2.67, "optB88-vdW": -2.06, "RPBE": 0.98}}, "entrance": {"about": "A rough estimate of what it costs to get through the layer. PET-MAD pressed the molecule through the layer onto the slab and lifted it off in several ways, and DFT relaxed only the highest point of the lowest one or two, with the height of its centre held and springs that keep its bonds from stretching far, which can raise it. A point whose layer then moved by over 0.8 Å is passed over, so the easiest way in may be lower. It lay 2.0 Å from the slab. That is no saddle, it includes any rearranging of the layer, and the factor has no entropy. In rev-vdW-DF2 it takes 1.5 eV/Å to hold it there, so it's on a steep slope, and the top lies elsewhere. The layer moved by up to 0.6 Å in that relaxation, so a point further in may lie higher.", "above_the_free_molecule_eV": {"r²SCAN+rVV10": 0.31, "optB88-vdW": 0.34, "RPBE": 3.14, "signs": "agree"}, "°C": [200, 300, 400], "log10_Boltzmann_factor": {"rev-vdW-DF2": [-7.1, -5.9, -5.0], "r²SCAN+rVV10": [-3.3, -2.7, -2.3], "optB88-vdW": [-3.7, -3.0, -2.6], "RPBE": [-33.5, -27.7, -23.5], "range": [30.2, 25.0, 21.2], "range_without_RPBE": [3.8, 3.2, 2.7]}}, "rates": {"about": "By transition-state theory, at kT/h over the highest in free energy of the top and the two sides, with no tunnelling, diffusion or count of equivalent paths. Where two fragments meet, a constant is per site, and is to be multiplied by both coverages. The adsorbate's atoms vibrate harmonically on a rigid slab, with imaginary modes and those under 50 cm⁻¹ raised to that, which understates the entropy of what is loosely bound. They leave out the layer's own vibrations and the entropy of its arrangements. The products apart have no energy here, so no rise to them is counted.", "°C": [200, 300, 400], "forward": {"rev-vdW-DF2_zero_point_change_to_the_top_eV": -0.09, "rev-vdW-DF2_prefactor_over_the_top_at_300_°C_per_s": "1.6e+11", "log10_rate_constant_per_s": {"rev-vdW-DF2": [-2.1, 0.2, 1.9], "r²SCAN+rVV10": [0.1, 2.1, 3.4], "optB88-vdW": [-2.6, -0.2, 1.5], "RPBE": [-22.6, -16.7, -12.5], "range": [22.7, 18.8, 15.9], "range_without_RPBE": [2.7, 2.3, 1.9]}}, "from_the_gas": {"about": "Of an ideal gas that is trapped at every collision, and then either leaves or takes this step, on 15 sites a nm². It assumes a free way to where the path begins, which may be a ready hole in the layer, so the real chance may be orders of magnitude lower, as by the entrance's factor.", "collisions_per_site_and_s_at_10_Pa": [5000.0, 4600.0, 4200.0], "log10_chance_per_collision_if_the_way_in_is_free": {"rev-vdW-DF2": [-11.3, -10.4, -9.8], "r²SCAN+rVV10": [-7.6, -7.4, -7.2], "optB88-vdW": [-7.6, -7.4, -7.2], "RPBE": [-46.3, -39.3, -34.4], "range": [38.7, 31.9, 27.2], "range_without_RPBE": [3.7, 3.0, 2.6]}}}, "in_rev-vdW-DF2": {"apart": {"Rh(C2H4)2(acac)*": "no bond to the slab"}, "along_the_path": {"before": {"eV_against_the_top_on_the_structures_mesh": -0.49, "parting_Rh1–C11_Å": 2.21, "bonded": "Rh to 2 Rh; C to 1 Rh; H to 1 Rh; O to 1 Rh"}, "top": {"eV_against_the_top_on_the_structures_mesh": 0.0, "parting_Rh1–C11_Å": 2.12, "bonded": "Rh to 2 Rh; C to 1 Rh; O to 1 Rh"}, "after": {"eV_against_the_top_on_the_structures_mesh": -0.19, "parting_Rh1–C11_Å": 2.15, "bonded": "Rh to 3 Rh; C to 1 Rh"}}, "at_the_top": {"bonds_to_the_slab_Å": {"Rh1–Rh(s)": [2.58, 3.03], "C5–Rh(s)": [2.13], "O19–Rh(s)": [2.29]}, "own_bonds_Å": {"Rh1–C2": 2.03, "C2–C5": 1.46, "Rh1–C8": 2.13, "Rh1–C11": 2.12, "C8–C11": 1.41, "C14–C18": 1.49, "Rh1–O19": 2.19, "C18–O19": 1.29, "C18–C20": 1.4, "C20–C22": 1.41, "C22–C23": 1.51, "Rh1–O27": 2.14, "C22–O27": 1.27}, "bader_charge_e": -0.18, "bader_charges_e": {"Rh1": 0.62, "C2": -0.08, "C5": -0.17, "C8": -0.08, "C11": -0.08, "C14": 0.0, "C18": 0.71, "O19": -1.11, "C20": -0.06, "C22": 0.79, "C23": 0.01, "O27": -1.09}, "work_function_eV": {"the_layer_alone": 4.37, "with_it": 4.12}, "wavenumbers_cm-1": "333i 57 65 76 83 92 111 118 134 147 160 176 179 193 197 214 217 242 253 271 360 386 409 428 436 460 531 560 562 634 660 690 772 773 786 880 896 903 908 923 937 951 991 999 1006 1011 1049 1107 1168 1177 1196 1200 1238 1321 1338 1347 1363 1382 1388 1397 1409 1421 1428 1463 1495 1531 2773 2837 2920 2945 2973 2976 3006 3010 3020 3026 3032 3049 3075 3097 3104", "to_the_nearest_spectators_Å": ["H9–H(l) 1.94", "H10–H(l) 1.98", "H7–H(l) 2.01"], "structure_Å": "Rh1 0.00 0.00 2.36; C2 -1.93 -0.38 2.85; H3 -2.65 0.38 2.52; H4 -1.94 -0.49 3.95; C5 -1.98 -1.65 2.12; H6 -1.39 -2.45 2.58; H7 -3.00 -2.01 1.89; C8 -0.29 2.07 2.72; H9 -1.32 2.40 2.57; H10 0.46 2.66 2.18; C11 0.09 1.42 3.92; H12 1.11 1.50 4.29; H13 -0.66 1.19 4.68; C14 4.34 0.59 3.12; H15 4.27 1.64 3.45; H16 5.06 0.06 3.76; H17 4.72 0.62 2.08; C18 2.98 -0.02 3.14; O19 2.16 0.37 2.22; C20 2.69 -0.90 4.19; H21 3.53 -1.11 4.86; C22 1.49 -1.59 4.49; C23 1.50 -2.64 5.57; H24 1.56 -3.63 5.08; H25 2.36 -2.54 6.24; H26 0.57 -2.60 6.14; O27 0.38 -1.43 3.90; Rh(s) 0.71 -1.65 -0.08; Rh(s) -0.61 0.68 -0.06; Rh(s) -1.95 -1.66 -0.01; Rh(s) 2.11 0.64 -0.06; H(l) -3.23 2.42 2.23; H(l) 1.76 4.16 2.25; H(l) -4.40 -0.67 2.43"}}, "notes": ["Rh(C2H4)2(acac)* is bound differently on the clean face (Rh to 2 Rh; C to 1 Rh (×3); O to 1 Rh (×2)), so the two faces' values are of unlike states.", "On the clean face, the reactants are still whole on both sides of the saddle, so it only changes how they're bound.", "In RPBE the reactant lies above the free molecule at this structure, so barriers and rates from that state mean little there."], "doubts": ["Some of these results are doubtful; see the notes after them."], "notes_on_the_results": {"doubts": ["On PET-MAD 12 of 112 starts of Rh(C2H4)2(acac)* on the clean face broke up, so it may split as it lands. Its state is only the lowest that stayed whole."]}, "run_times": ["a search for a fragment's layers with the learned potential PET-MAD (200 atoms): 8,396 s on 16 vCPUs (Intel Xeon).", "anneals by molecular dynamics, and relaxations with a learned potential, and not DFT (140 atoms): 121 s on one shared H100.", "relaxations with a learned potential, and not DFT (140 atoms): 2 s on one shared H100.", "rev-vdW-DF2 relaxation of a slab in our DFT code, 4 runs (140 atoms): 254 to 382 s each on 16 vCPUs (Intel Xeon).", "rev-vdW-DF2 single point on a slab in our DFT code, with a search for lower electronic states, 4 runs (140 to 167 atoms): 73 to 1,740 s each on 16 vCPUs (AMD EPYC, Intel Xeon).", "a search for a fragment's poses with the learned potential PET-MAD (127 atoms): 2,050 s on 16 vCPUs (AMD EPYC).", "a search for a step's saddles with the learned potential PET-MAD, 3 runs (127 to 167 atoms): 3,416 to 9,691 s each on 16 vCPUs (AMD EPYC, Intel Xeon).", "a search for a fragment's poses among spectators with the learned potential PET-MAD (167 atoms): 1,931 s on 16 vCPUs (Intel Xeon).", "rev-vdW-DF2 search for a saddle and its ends in our DFT code, with the learned potential PET-MAD choosing the steps, 2 runs (167 atoms): 3,139 to 3,995 s each on 16 vCPUs (Intel Xeon).", "r²SCAN+rVV10 single point on a slab in our DFT code, with a search for lower electronic states, 2 runs (140 to 167 atoms): 782 to 1,857 s each on 16 vCPUs (Intel Xeon).", "optB88-vdW single point on a slab in our DFT code, with a search for lower electronic states, 2 runs (140 to 167 atoms): 209 to 244 s each on 16 vCPUs (Intel Xeon).", "RPBE single point on a slab in our DFT code, with a search for lower electronic states, 2 runs (140 to 167 atoms): 241 to 375 s each on 16 vCPUs (Intel Xeon).", "rev-vdW-DF2 force constants of an adsorbate by finite differences in our DFT code, 5 runs (167 atoms): 1,937 to 4,979 s each on 16 vCPUs (Intel Xeon)."]}